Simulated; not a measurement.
{"formula": "Cd4P2I3", "space_group": "Pbca", "property": "the gap and the moments in a hybrid functional", "method": {"name": "a hybrid functional, starting from the crystal as relaxed in r²SCAN+rVV10", "program": "dft", "settings": {"hybrid": "PBE0"}, "run_in": "PBE0", "as_run": ["The DFT code calculated the crystal as relaxed in r²SCAN+rVV10, with no atom moved, in PBE0, which has 25% exact exchange at every range, with the rest of exchange and correlation from PBE."], "in_general": "Bands and any moments are made self-consistent in the hybrid from the ground state's magnetic order, with atoms held and without spin–orbit coupling. The less a crystal screens, the more exact exchange it needs. In our tests against 125 nonmagnetic solids' measured gaps, HSE06 was mostly nearer where PBE0 gave under 5 eV, which averaged 0.5 too wide. PBE0 was nearer above. Beyond 6.5 eV both fell short. The DFT code gives the levels and the moments, and our own scripts find the band edges among them.", "caveats": ["Spin–orbit coupling, which is left out, may narrow this gap. In our tests on 207 iodides, pooled over methods from PBE and r²SCAN to hybrids and G₀W₀, it took 0.2 eV off the gap in the median, and up to 0.5."]}, "notes": ["The DFT code calculated the crystal as relaxed in r²SCAN+rVV10, with no atom moved, in PBE0, which has 25% exact exchange at every range, with the rest of exchange and correlation from PBE."], "values": {"band_gap_by_PBE0_in_eV": 3.04}, "structure": {"cell": {"a": 12.62, "b": 12.927, "c": 12.706}, "sites": [["Cd", "8c", 0.0418, 0.2142, 0.0709], ["Cd", "8c", 0.0879, 0.0614, 0.791], ["Cd", "8c", 0.0941, 0.516, 0.9288], ["Cd", "8c", 0.203, 0.5908, 0.5759], ["P", "8c", 0.0531, 0.5467, 0.4515], ["P", "8c", 0.0957, 0.1026, 0.5971], ["I", "8c", 0.0628, 0.7468, 0.6756], ["I", "8c", 0.1842, 0.0765, 0.2457], ["I", "8c", 0.2472, 0.6808, 0.9288]], "relaxed_in": "r²SCAN+rVV10", "starting_structure": "a measured one from the Crystallography Open Database"}, "notes_on_the_results": {"notes": ["Band gap (PBE0): 3.04 eV, direct, at Γ. Spin–orbit coupling, which is left out, may narrow this gap. In our tests on 207 iodides, pooled over methods from PBE and r²SCAN to hybrids and G₀W₀, it took 0.2 eV off the gap in the median, and up to 0.5. r²SCAN+rVV10's own gap is 1.98 eV, and direct."]}, "run_times": {"this_calculation": ["PBE0 single point (72 atoms, 2 k-points): 61 s on 32 vCPUs (Intel Xeon)."]}}